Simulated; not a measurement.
{"formula": "Hf2Mo", "space_group": "I4/mmm", "property": "optical response and colour of a metal", "method": {"name": "r²SCAN", "program": "dft", "known_error": "In our tests on 21 metals, its reflectance near 633 nm missed the measured one by 4 percentage points in the median, but by 19 to 28 in copper, TiN and AuAl₂, and in an earlier test by 38 in VN."}, "notes": ["The spectrum is that of independent particles, without local fields or spin–orbit coupling. The free electrons' damping isn't calculated, but taken as 0.1 eV. The transitions between bands are smeared by 0.1 eV, and their lifetimes, which would smooth peaks and dips, are left out.", "A reflectance is a flat surface's at normal incidence, and the colour is that of its mirror reflection in daylight. They and ε are means over polarisations. The film is free-standing and has that mean ε, and the sunlight is AM1.5G. The sphere is far smaller than the wavelength, and a value for a range is a mean over photon energy. The dip is the lowest clear local minimum from 390 to 750 nm, and its place is only rough.", "These are the figures of the magnetic order that is given, and can change much with that order. The plasma energy and colour can be far off if the moments are false.", "The lowest plasmon is taken as the first energy at which ε₁ rises through zero with an ε₂ under 2, or under 5 if that zero is sharp. The strongest peak of energy loss can lie far higher. Over 8 eV ε₁ often grazes zero, so the plasmon can be many eV wide, and another zero could have counted. Its energy hasn't been tested against measurement."], "caution": "The crystal's structure or ground state is in some doubt; see the notes after the results.", "structure": {"cell": {"a": 3.373, "c": 10.489}, "sites": [["Hf", "4e", 0, 0, 0.3534], ["Mo", "2a", 0, 0, 0]], "relaxed_in": "r²SCAN", "starting_structure": "a calculated one from the Alexandria database"}, "values": {"unscreened_plasma_energy_of_free_electrons_eV": 4.81, "least_unscreened_plasma_energy_over_polarisations_eV": 4.15, "polarisation_of_plasmon_and_onset": "across c", "lowest_plasmon_eV": 13.62, "interband_onset_eV": null, "reflectance_percent": {"450 nm": 47, "550 nm": 43, "633 nm": 47, "650 nm": 48}, "permittivity_at_633_nm": {"ε1": 2.2, "ε2": 16}, "dip_in_reflectance": {"wavelength_nm": 550, "reflectance_percent": 43}, "interband_ε2": {"0.5 eV": 42, "0.75 eV": 53, "1 eV": 34, "1.25 eV": 23, "1.5 eV": 19, "2 eV": 15, "3 eV": 19, "5 eV": 11}, "colour_CIELAB": {"L*": 72, "a*": 3, "b*": -3, "C*": 4}, "sunlight_absorbed_by_an_opaque_piece_percent": 44, "daylight_through_a_10_nm_film_percent": 30, "width_of_hyperbolic_range_eV": 0.0, "absorption_of_a_small_sphere_in_water_um2_per_um3": {"400 to 700 nm": 12, "700 to 1350 nm": 6.2}, "mean_interband_ε2_from_800_to_2500_nm": 35}, "ground_state": {"method": "r²SCAN", "program": "dft", "energy_above_hull_meV_per_atom": 87, "magnetic_order": "ferrimagnetic", "kind_of_order_is_decided_in_this_method": false}, "notes_on_the_results": {"notes": ["The free electrons' plasma energy is 4.81 eV (5.1 across c and 4.2 along c). The plasmon is given for light polarised across c, where the crystal conducts best. That polarisation's ε₁ first rises through zero at 1.78 eV, but with an ε₂ of 17 that is too damped to count as a plasmon. The lowest zero that is sharp, or has little loss, is the plasmon at 13.62 eV.", "Up to 8 eV, the mean ε₂ of the transitions between bands has local peaks of 54 at 0.7 eV and 21 at 3.4 eV. For light polarised across c, the ε₂ of the transitions between bands is already over 1 at 0.3 eV, the lowest energy that is looked at, so no onset is given. A clear window, in which it stays under 1 just above the plasmon, is looked for only where the plasmon lies under 5 eV.", "At 633 nm, depending on the polarisation, it reflects 50% across c and 42% along c, a contrast of 8 points.", "The absorption of a small sphere of it in water has no strong, clear peak between 0.5 and 5 eV, but rises to 45 μm² per μm³ by 5 eV. The sphere's plasmon needs ε₁ near −3.5 and a small ε₂.", "From 3.95 eV to 4.19 eV, ε₁ is negative for one polarisation and positive for another, and that is the widest of several such stretches. But to count as hyperbolic it has to be larger in size than ε₂ in both, and no such range is 0.05 eV wide. Within that stretch it comes nearest at 4.08 eV, where ε is 1.4 + 16i across c and −1.8 + 16i along c.", "The remaining notes are on the crystal's structure and ground state.", "The magnetic order is undecided, since the lowest states are too close to rank with confidence. DFT often gives a metal weak moments that the real one lacks, so this one's may not be real."]}, "run_times": {"this_property": ["r²SCAN single point with independent-particle optics (3 atoms, 4,000 k-points, 67 bands, k·p interpolation between the k-points, spin-polarised): 3.9 min on 4 vCPUs (Intel Xeon)."]}}